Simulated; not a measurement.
{"formula": "Na2TiSb2Se6", "space_group": "C2/m", "property": "spin–orbit splittings at the band edges", "method": {"name": "r²SCAN with spin–orbit coupling", "program": "dft", "known_error": "In our tests on 11 semiconductors with no atom heavier than tellurium, r²SCAN's split-off energies were typically 5% under the measured ones (in Carrier and Wei, arXiv:cond-mat/0403409), while its gaps are usually too narrow, and its spin splittings have had only one test against measurement (Sakano et al., arXiv:1205.3005)."}, "notes": ["The bands, and so the gap, were made self-consistent with spin–orbit coupling, with no atom moved.", "The crystal has an inversion, which with time reversal keeps every level twofold, so no band's spins are split.", "Coordinates of k are in the reciprocal axes of the conventional cell."], "caution": "The crystal's structure or ground state is in some doubt; see the notes after the results.", "structure": {"cell": {"a": 6.937, "b": 11.819, "c": 7.257, "beta": 109.69}, "sites": [["Na", "4g", 0, 0.1758, 0], ["Ti", "2c", 0, 0, 0.5], ["Sb", "4h", 0, 0.3308, 0.5], ["Se", "4i", 0.2239, 0, 0.2801], ["Se", "8j", 0.2338, 0.1538, 0.7231]], "relaxed_in": "r²SCAN+rVV10", "starting_structure": "a calculated one from the Alexandria database"}, "values": {"r²SCAN_gap_without_the_coupling_eV": 0.48, "r²SCAN_gap_with_the_coupling_eV": 0.46, "valence_top_at": "zone-boundary point k = (0.5, 0.5, 0)", "conduction_bottom_at": "zone-boundary point k = (0, 1, 0.5)", "valence_spin_splitting_meV": 0, "valence_spin_splitting_coefficient_α_eV_Å": 0, "conduction_spin_splitting_meV": 0, "conduction_spin_splitting_coefficient_α_eV_Å": 0}, "ground_state": {"method": "r²SCAN+rVV10", "program": "dft", "energy_above_hull_meV_per_atom": 25, "magnetic_order": "none"}, "notes_on_the_results": {"notes": ["Without the coupling, neither edge is a threefold level that lies clear of the other bands, so no split-off energy is given.", "The remaining notes are on the crystal's structure and ground state.", "In r²SCAN+rVV10, a gap as narrow as this crystal's is often half the real one, or less."]}, "run_times": {"this_property": ["r²SCAN single point, 2 runs (11 atoms): 5 s (32 k-points) and 10 s (160 k-points) on 4 vCPUs (AMD EPYC).", "r²SCAN single point with band energies (11 atoms, 84 k-points, bands at 151 k-points): 13 s on 16 vCPUs (Intel Xeon).", "r²SCAN single point with band energies (11 atoms, 84 k-points, bands at 41 k-points): 10 s on 4 vCPUs (AMD EPYC).", "r²SCAN+SOC single point with band energies (11 atoms, 63 k-points, with a search for the band edges over many further k-points): 40 s on 16 vCPUs (Intel Xeon).", "Together these used 16 vCPU-minutes."]}}